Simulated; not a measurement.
{"formula": "Tl2PuTe2O8", "space_group": "P-1", "property": "Bader charges", "method": {"name": "r²SCAN+rVV10, with Bader's analysis of the density", "program": "our DFT code", "known_error": "In our tests on over 100 crystals, our DFT code's and VASP's mean charges of an element differed by 0.01 e in the median, and by about 0.3 e at most, in perchlorates, where our DFT code's match a calculation with all the electrons."}, "notes": ["Sites are numbered by element in the order of the structure's list, and are given only where an element's atoms differ by 0.05 e or more.", "A Bader charge is not an oxidation state: in a salt it's usually smaller, and in an alloy it also counts how the atoms share the space.", "Our own script averages the atoms' charges, and gives any maximum of the density on a bond between two like atoms of a non-metal or metalloid to those atoms.", "The values leave out spin–orbit coupling.", "The remaining notes are on the crystal's structure and ground state.", "A partly filled 5f shell has several states in r²SCAN, and a calculation can end in one that is up to 0.1 eV per atom above the lowest, with another gap and another ranking of the magnetic orders.", "r²SCAN puts the filled 5f levels of plutonium too high and the empty ones too low, so the real gap may be much wider than r²SCAN's, as it was by 1.5 to 2 eV in our tests of three dioxides.", "r²SCAN+rVV10 can choose the wrong magnetic order, or give one to a crystal that really has none."], "caution": "The crystal's structure or ground state is in some doubt; see the notes after the results.", "values": {"mean_charges_e": {"Tl": 0.79, "Pu": 2.74, "Te": 2.33, "O": -1.12}, "charges_of_unlike_sites_e": {"Te1": 2.3, "Te2": 2.35, "O1": -0.88, "O2": -1.22, "O3": -1.19, "O4": -1.21, "O5": -0.85, "O6": -1.21, "O7": -1.2, "O8": -1.21}, "mean_basin_volumes_Å3": {"Tl": 28.8, "Pu": 13.8, "Te": 19.6, "O": 14.9}}, "structure": {"cell": {"a": 7.424, "b": 7.78, "c": 8.806, "alpha": 94.66, "beta": 106.78, "gamma": 106.64}, "sites": [["Tl", "2i", 0.0353, 0.4298, 0.1927], ["Tl", "2i", 0.3018, 0.4273, 0.5909], ["Pu", "2i", 0.1127, 0.9397, 0.2157], ["Te", "2i", 0.3425, 0.9095, 0.6318], ["Te", "2i", 0.3879, 0.2836, 0.9835], ["O", "2i", 0.0087, 0.0778, 0.3131], ["O", "2i", 0.1648, 0.1478, 0.0504], ["O", "2i", 0.1716, 0.7786, 0.4286], ["O", "2i", 0.1797, 0.3032, 0.8079], ["O", "2i", 0.2232, 0.8082, 0.1202], ["O", "2i", 0.2967, 0.7192, 0.7461], ["O", "2i", 0.4169, 0.1159, 0.3853], ["O", "2i", 0.4276, 0.5015, 0.1199]], "relaxed_in": "r²SCAN+rVV10", "starting_structure": "a guess, made by putting other elements into another crystal's structure, and relaxing or resizing it with learned potentials"}, "ground_state": {"method": "r²SCAN+rVV10", "program": "our DFT code", "energy_above_hull_meV_per_atom": 61, "magnetic_order": "antiferromagnetic"}, "notes_on_the_results": {"notes": ["The remaining notes are on the crystal's structure and ground state.", "The ground state's moments on plutonium are the spins alone, without the orbital moments that spin–orbit coupling brings. The real moments on plutonium, and their order, may be quite different, or they may vanish."]}, "run_times": {"this_property": ["Our DFT code, r²SCAN+rVV10 single point with Bader charges (26 atoms, 96 k-points, spin-polarised): 7.2 min on 16 vCPUs (Intel Xeon)."]}}